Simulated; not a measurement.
{"formula": "LaRu", "space_group": "Pnma", "property": "Bader charges", "method": {"name": "r²SCAN, with Bader's analysis of the density", "program": "our DFT code", "known_error": "In our tests on over 100 crystals, our DFT code's and VASP's mean charges of an element differed by 0.01 e in the median, and by about 0.3 e at most, in perchlorates, where our DFT code's match a calculation with all the electrons."}, "notes": ["A Bader charge is not an oxidation state: in a salt it's usually smaller, and in an alloy it also counts how the atoms share the space.", "Our own script averages the atoms' charges, and gives any maximum of the density on a bond between two like atoms of a non-metal or metalloid to those atoms.", "Electrons between the atoms, as in an electride, count as an atom's unless the density has a maximum there."], "caution": "The crystal's structure or ground state is in some doubt; see the notes after the results.", "structure": {"cell": {"a": 8.571, "b": 4.453, "c": 5.374}, "sites": [["La", "4c", 0.1735, 0.25, 0.0551], ["Ru", "4c", 0.0244, 0.25, 0.5701]], "relaxed_in": "r²SCAN", "starting_structure": "a calculated one from the Alexandria database"}, "values": {"mean_charges_e": {"La": 1.24, "Ru": -1.24}, "mean_basin_volumes_Å3": {"La": 24.7, "Ru": 26.6}}, "ground_state": {"method": "r²SCAN", "program": "our DFT code", "energy_above_hull_meV_per_atom": 77, "magnetic_order": "none"}, "notes_on_the_results": {"notes": ["The remaining notes are on the crystal's structure and ground state.", "The crystal lies 77 meV per atom above another structure of this formula, one from OQMD in space group P6_3/mmc."]}, "run_times": {"this_property": ["Our DFT code, r²SCAN single point with Bader charges (8 atoms, 450 k-points): 24 s on 4 vCPUs (AMD EPYC)."]}}